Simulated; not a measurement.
{"formula": "Ba2YTaO6", "space_group": "Fm-3m", "property": "relaxed structure and ground state", "method": {"name": "r²SCAN+D3", "program": "dft", "in_general": "The crystal is relaxed with density functional theory in a plane-wave PAW code, using r²SCAN+D3, with spin. That is r²SCAN, a meta-GGA functional, with the D3(BJ) correction for dispersion forces. DFT starts from a learned potential's guess (PET-MAD or PET-OMat) where that lies near the starting structure, and from the starting structure too where the guess goes far. A few collinear magnetic orders are tried wherever a moment survives, and the relaxation keeps the starting symmetry unless such an order lowers it. All this is at 0 K, for perfectly ordered crystals, without zero-point energy, spin–orbit coupling or a Hubbard U. D3 adds an attraction between pairs of atoms, whose strength goes by their elements and their numbers of neighbours. It is used with Becke–Johnson damping and without its three-body term. D4 has one, but its pair terms differ too, since they depend on charges and have other fitted numbers. In the binding between layers, chains or molecules, that difference outweighed the triples in about half of 38 crystals that we compared. For some elements the pairs' strength can change abruptly with the number of neighbours, which put steps of up to 75 meV per atom in the energies of their measured crystals as we scaled the cells. Such steps turned up with Cr, Mn, Fe, Co, Ni, Ge, Mo, Tc, Ru, Pd, In, Sn, W, Re, Tl and Pb, though seldom with some of them."}, "structure": {"cell": {"a": 8.436}, "sites": [["Ba", "8c", 0.25, 0.25, 0.25], ["Y", "4a", 0, 0, 0], ["Ta", "4b", 0.5, 0.5, 0.5], ["O", "24e", 0.2641, 0, 0]], "relaxed_in": "r²SCAN+D3", "starting_structure": "a calculated one from the Materials Project", "before_relaxation": {"space_group": "Fm-3m", "cell": {"a": 8.545}, "sites": [["Ba", "8c", 0.25, 0.25, 0.25], ["Y", "4a", 0, 0, 0], ["Ta", "4b", 0.5, 0.5, 0.5], ["O", "24e", 0.2644, 0, 0]]}}, "values": {"volume_Å3_per_atom": 15.01, "density_g_per_cm3": 7.09, "formation_energy_eV_per_atom": -3.522, "band_gap_eV": 4.02, "least_direct_gap_eV": 4.02, "magnetic_order": "none"}, "notes_on_the_results": {"notes": ["Relaxed Ba₂YTaO₆: space group Fm-3m, 10 atoms in the primitive cell, 15.01 Å³ per atom, 7.09 g/cm³", "Neighbours: Ba has 12 O at 2.98 Å [BaO₁₂ cuboctahedron]. Y has 6 O at 2.23 Å [YO₆ octahedron]. Ta has 6 O at 1.99 Å [TaO₆ octahedron]. O has 1 Ta at 1.99 Å, 1 Y at 2.23 Å and 4 Ba at 2.98 Å. The shortest Ba–Y distance is 3.65 Å and Ba–Ta 3.65 Å.", "Formation energy: −3.522 eV per atom, from bcc Ba (space group Im-3m), hcp Y (space group P6_3/mmc, ferromagnetic in r²SCAN+D3, unlike the real metal; the moments lower it by about 40 meV per atom), bcc Ta (space group Im-3m) and O₂ molecules.", "Magnetism: no moments survive from a start with parallel spins.", "Band gap (r²SCAN+D3): 4.02 eV, direct, at Γ."]}, "run_times": {"this_calculation": ["The learned potential PET-MAD, first guess at the structure, which DFT may not use (10 atoms): 11 s on 4 vCPUs (Intel Xeon).", "r²SCAN+D3 single point, 2 runs (10 atoms): 7 s (4×4×4 k-mesh, spin-polarised) and 7 s (7×7×7 k-mesh) on 4 vCPUs (Intel Xeon).", "r²SCAN+D3 relaxation (10 atoms, 4×4×4 k-mesh, 5 steps): 7 s on 4 vCPUs (Intel Xeon).", "r²SCAN+D3 single point with band energies, 2 runs (10 atoms, 4×4×4 k-mesh): 5 s (bands at 2 k-points) and 7 s (bands at 32 k-points) on 4 vCPUs (Intel Xeon).", "s-dftd3, D3 dispersion energies at several volumes (10 atoms): 1 s on 4 vCPUs (Intel Xeon).", "Together these used 3.0 vCPU-minutes."]}}